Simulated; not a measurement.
{"series": "dissociative adsorption, as the cover of the other sites changes (reaction: SiH₃CH₃(g) → SiH₂CH₃* + H*; crystal: Ge; face: (001)-2×1; at the two atoms of one dimer (bare Ge and bare Ge))", "what_changes": "the cover of the other sites", "about": "These values are gathered from the members' own records, and the series may have further members that aren't given here. A pair of members is compared in the methods that have both. The methods disagree on it if two put it in opposite orders, each by more than any stated margin, and it's otherwise too close to tell if one is within that margin. Signs are counted likewise. A percentage is null where the mean size is within the margin. Agreement between methods doesn't show that they're right.", "quantities": [{"quantity": "the barrier from the lowest earlier minimum on the surface to the saddle, in eV", "methods_and_checks": [{"for": ["Cl", "H"], "about": "Plane-wave PAW DFT on slabs in the DFT code, with no zero-point terms. A learned potential proposed the structures, r²SCAN+rVV10 converged them, and any other method is a single point on those. This sort of step missed our check against measurements. Against 3 measured activation energies of hydrides' and HCl's sticking on Si(001) and Ge(001), with zero-point terms added and the lowest of our mechanisms for each, r²SCAN+rVV10 was off by 0.33 eV on average (98% of their mean size), and too low in each. On the same structures the error was 0.26 eV (77%) in HSE06-D3(BJ), 0.21 eV (62%) in rev-vdW-DF2, 0.19 eV (57%) in RPBE. An apparent activation energy of sticking is only a rough measure of the saddle's energy from the gas. RPBE has no dispersion term, so can put a state that dispersion binds, as it does a large adsorbed molecule, far too high. The methods' agreement is therefore also counted without it. A value “on a cluster” is a hybrid's on the slab, corrected to the named method on a cluster that is cut from it, and so isn't independent of that hybrid's."}, {"for": ["none"], "about": "Plane-wave PAW DFT on slabs in the DFT code, with no zero-point terms. A learned potential proposed the structures, r²SCAN+rVV10 converged them, and any other method is a single point on those. This sort of step missed our check against measurements. Against 3 measured activation energies of hydrides' and HCl's sticking on Si(001) and Ge(001), with zero-point terms added and the lowest of our mechanisms for each, r²SCAN+rVV10 was off by 0.33 eV on average (98% of their mean size), and too low in each. On the same structures the error was 0.26 eV (77%) in HSE06-D3(BJ), 0.21 eV (62%) in rev-vdW-DF2, 0.19 eV (57%) in RPBE. An apparent activation energy of sticking is only a rough measure of the saddle's energy from the gas. RPBE has no dispersion term, so can put a state that dispersion binds, as it does a large adsorbed molecule, far too high. The methods' agreement is therefore also counted without it."}], "members": [{"member": "Cl", "r²SCAN+rVV10": 0.77, "HSE06-D3(BJ)": 0.82, "rev-vdW-DF2": 0.87, "RPBE": 0.6, "ωB97M-V on a cluster": 0.97}, {"member": "H", "r²SCAN+rVV10": 0.57, "HSE06-D3(BJ)": 0.65, "rev-vdW-DF2": 0.72, "RPBE": 0.57, "ωB97M-V on a cluster": 0.8}, {"member": "none", "r²SCAN+rVV10": 0.6, "HSE06-D3(BJ)": 0.72, "rev-vdW-DF2": 0.69, "RPBE": 0.5}], "agreement": {"margin": 0.03, "all methods but RPBE and ωB97M-V on a cluster": {"on_each_member's_sign": {"agree": 3, "disagree": 0}, "on_each_pair's_order": {"agree": 2, "disagree": 0, "too_close_to_tell": 1}}, "all methods": {"on_each_member's_sign": {"agree": 3, "disagree": 0}, "on_each_pair's_order": {"agree": 1, "disagree": 1, "too_close_to_tell": 1}}, "HSE06-D3(BJ) against r²SCAN+rVV10": {"on_each_member's_sign": {"agree": 3, "disagree": 0}, "on_each_pair's_order": {"agree": 2, "disagree": 0, "too_close_to_tell": 1}, "mean_difference": 0.0833, "mean_absolute_difference_as_percent_of_the_mean_size": 12.9, "mean_absolute_difference_in_changes_between_members_as_percent_of_their_mean_size": 35.0}, "rev-vdW-DF2 against r²SCAN+rVV10": {"on_each_member's_sign": {"agree": 3, "disagree": 0}, "on_each_pair's_order": {"agree": 2, "disagree": 0, "too_close_to_tell": 1}, "mean_difference": 0.113, "mean_absolute_difference_as_percent_of_the_mean_size": 17.5, "mean_absolute_difference_in_changes_between_members_as_percent_of_their_mean_size": 30.0}, "RPBE against r²SCAN+rVV10": {"on_each_member's_sign": {"agree": 3, "disagree": 0}, "on_each_pair's_order": {"agree": 1, "disagree": 0, "too_close_to_tell": 2}, "mean_difference": -0.09, "mean_absolute_difference_as_percent_of_the_mean_size": 13.9, "mean_absolute_difference_in_changes_between_members_as_percent_of_their_mean_size": 85.0}, "ωB97M-V on a cluster against r²SCAN+rVV10": {"on_each_member's_sign": {"agree": 2, "disagree": 0}, "on_each_pair's_order": {"agree": 1, "disagree": 0}, "mean_difference": 0.215, "mean_absolute_difference_as_percent_of_the_mean_size": 32.1, "mean_absolute_difference_in_changes_between_members_as_percent_of_their_mean_size": 15.0}}}, {"quantity": "the largest rise on the whole way from the reactants to the products, any desorption included, in eV", "methods_and_checks": [{"for": ["Cl", "H"], "about": "Plane-wave PAW DFT on slabs in the DFT code, with no zero-point terms. A learned potential proposed the structures, r²SCAN+rVV10 converged them, and any other method is a single point on those. This sort of step missed our check against measurements. Against 3 measured activation energies of hydrides' and HCl's sticking on Si(001) and Ge(001), with zero-point terms added and the lowest of our mechanisms for each, r²SCAN+rVV10 was off by 0.33 eV on average (98% of their mean size), and too low in each. On the same structures the error was 0.26 eV (77%) in HSE06-D3(BJ), 0.21 eV (62%) in rev-vdW-DF2, 0.19 eV (57%) in RPBE. An apparent activation energy of sticking is only a rough measure of the saddle's energy from the gas. RPBE has no dispersion term, so can put a state that dispersion binds, as it does a large adsorbed molecule, far too high. The methods' agreement is therefore also counted without it. A value “on a cluster” is a hybrid's on the slab, corrected to the named method on a cluster that is cut from it, and so isn't independent of that hybrid's."}, {"for": ["none"], "about": "Plane-wave PAW DFT on slabs in the DFT code, with no zero-point terms. A learned potential proposed the structures, r²SCAN+rVV10 converged them, and any other method is a single point on those. This sort of step missed our check against measurements. Against 3 measured activation energies of hydrides' and HCl's sticking on Si(001) and Ge(001), with zero-point terms added and the lowest of our mechanisms for each, r²SCAN+rVV10 was off by 0.33 eV on average (98% of their mean size), and too low in each. On the same structures the error was 0.26 eV (77%) in HSE06-D3(BJ), 0.21 eV (62%) in rev-vdW-DF2, 0.19 eV (57%) in RPBE. An apparent activation energy of sticking is only a rough measure of the saddle's energy from the gas. RPBE has no dispersion term, so can put a state that dispersion binds, as it does a large adsorbed molecule, far too high. The methods' agreement is therefore also counted without it."}], "members": [{"member": "Cl", "r²SCAN+rVV10": 0.77, "HSE06-D3(BJ)": 0.82, "rev-vdW-DF2": 0.87, "RPBE": 0.6, "ωB97M-V on a cluster": 0.97}, {"member": "H", "r²SCAN+rVV10": 0.57, "HSE06-D3(BJ)": 0.65, "rev-vdW-DF2": 0.72, "RPBE": 0.74, "ωB97M-V on a cluster": 0.8}, {"member": "none", "r²SCAN+rVV10": 0.6, "HSE06-D3(BJ)": 0.72, "rev-vdW-DF2": 0.69, "RPBE": 0.77}], "agreement": {"margin": 0.03, "all methods but RPBE and ωB97M-V on a cluster": {"on_each_member's_sign": {"agree": 3, "disagree": 0}, "on_each_pair's_order": {"agree": 2, "disagree": 0, "too_close_to_tell": 1}}, "all methods": {"on_each_member's_sign": {"agree": 3, "disagree": 0}, "on_each_pair's_order": {"agree": 0, "disagree": 2, "too_close_to_tell": 1}}, "HSE06-D3(BJ) against r²SCAN+rVV10": {"on_each_member's_sign": {"agree": 3, "disagree": 0}, "on_each_pair's_order": {"agree": 2, "disagree": 0, "too_close_to_tell": 1}, "mean_difference": 0.0833, "mean_absolute_difference_as_percent_of_the_mean_size": 12.9, "mean_absolute_difference_in_changes_between_members_as_percent_of_their_mean_size": 35.0}, "rev-vdW-DF2 against r²SCAN+rVV10": {"on_each_member's_sign": {"agree": 3, "disagree": 0}, "on_each_pair's_order": {"agree": 2, "disagree": 0, "too_close_to_tell": 1}, "mean_difference": 0.113, "mean_absolute_difference_as_percent_of_the_mean_size": 17.5, "mean_absolute_difference_in_changes_between_members_as_percent_of_their_mean_size": 30.0}, "RPBE against r²SCAN+rVV10": {"on_each_member's_sign": {"agree": 3, "disagree": 0}, "on_each_pair's_order": {"agree": 0, "disagree": 2, "too_close_to_tell": 1}, "mean_difference": 0.0567, "mean_absolute_difference_as_percent_of_the_mean_size": 26.3, "mean_absolute_difference_in_changes_between_members_as_percent_of_their_mean_size": 170.0}, "ωB97M-V on a cluster against r²SCAN+rVV10": {"on_each_member's_sign": {"agree": 2, "disagree": 0}, "on_each_pair's_order": {"agree": 1, "disagree": 0}, "mean_difference": 0.215, "mean_absolute_difference_as_percent_of_the_mean_size": 32.1, "mean_absolute_difference_in_changes_between_members_as_percent_of_their_mean_size": 15.0}}}, {"quantity": "the saddle's energy from the gas, in eV", "methods_and_checks": [{"for": ["Cl", "H"], "about": "Plane-wave PAW DFT on slabs in the DFT code, with no zero-point terms. A learned potential proposed the structures, r²SCAN+rVV10 converged them, and any other method is a single point on those. This sort of step missed our check against measurements. Against 3 measured activation energies of hydrides' and HCl's sticking on Si(001) and Ge(001), with zero-point terms added and the lowest of our mechanisms for each, r²SCAN+rVV10 was off by 0.33 eV on average (98% of their mean size), and too low in each. On the same structures the error was 0.26 eV (77%) in HSE06-D3(BJ), 0.21 eV (62%) in rev-vdW-DF2, 0.19 eV (57%) in RPBE. An apparent activation energy of sticking is only a rough measure of the saddle's energy from the gas. RPBE has no dispersion term, so can put a state that dispersion binds, as it does a large adsorbed molecule, far too high. The methods' agreement is therefore also counted without it. A value “on a cluster” is a hybrid's on the slab, corrected to the named method on a cluster that is cut from it, and so isn't independent of that hybrid's."}, {"for": ["none"], "about": "Plane-wave PAW DFT on slabs in the DFT code, with no zero-point terms. A learned potential proposed the structures, r²SCAN+rVV10 converged them, and any other method is a single point on those. This sort of step missed our check against measurements. Against 3 measured activation energies of hydrides' and HCl's sticking on Si(001) and Ge(001), with zero-point terms added and the lowest of our mechanisms for each, r²SCAN+rVV10 was off by 0.33 eV on average (98% of their mean size), and too low in each. On the same structures the error was 0.26 eV (77%) in HSE06-D3(BJ), 0.21 eV (62%) in rev-vdW-DF2, 0.19 eV (57%) in RPBE. An apparent activation energy of sticking is only a rough measure of the saddle's energy from the gas. RPBE has no dispersion term, so can put a state that dispersion binds, as it does a large adsorbed molecule, far too high. The methods' agreement is therefore also counted without it."}], "members": [{"member": "Cl", "r²SCAN+rVV10": -0.18, "HSE06-D3(BJ)": -0.23, "rev-vdW-DF2": 0.05, "RPBE": 0.63, "ωB97M-V on a cluster": -0.03}, {"member": "H", "r²SCAN+rVV10": 0.08, "HSE06-D3(BJ)": 0.04, "rev-vdW-DF2": 0.28, "RPBE": 0.74, "ωB97M-V on a cluster": 0.23}, {"member": "none", "r²SCAN+rVV10": 0.09, "HSE06-D3(BJ)": 0.08, "rev-vdW-DF2": 0.31, "RPBE": 0.77}], "agreement": {"margin": 0.03, "all methods but RPBE and ωB97M-V on a cluster": {"on_each_member's_sign": {"agree": 2, "disagree": 1}, "on_each_pair's_order": {"agree": 2, "disagree": 0, "too_close_to_tell": 1}}, "all methods": {"on_each_member's_sign": {"agree": 2, "disagree": 1}, "on_each_pair's_order": {"agree": 2, "disagree": 0, "too_close_to_tell": 1}}, "HSE06-D3(BJ) against r²SCAN+rVV10": {"on_each_member's_sign": {"agree": 3, "disagree": 0}, "on_each_pair's_order": {"agree": 2, "disagree": 0, "too_close_to_tell": 1}, "mean_difference": -0.0333, "mean_absolute_difference_as_percent_of_the_mean_size": 28.6, "mean_absolute_difference_in_changes_between_members_as_percent_of_their_mean_size": 14.8}, "rev-vdW-DF2 against r²SCAN+rVV10": {"on_each_member's_sign": {"agree": 2, "disagree": 1}, "on_each_pair's_order": {"agree": 2, "disagree": 0, "too_close_to_tell": 1}, "mean_difference": 0.217, "mean_absolute_difference_as_percent_of_the_mean_size": 185.7, "mean_absolute_difference_in_changes_between_members_as_percent_of_their_mean_size": 11.1}, "RPBE against r²SCAN+rVV10": {"on_each_member's_sign": {"agree": 2, "disagree": 1}, "on_each_pair's_order": {"agree": 2, "disagree": 0, "too_close_to_tell": 1}, "mean_difference": 0.717, "mean_absolute_difference_as_percent_of_the_mean_size": 614.3, "mean_absolute_difference_in_changes_between_members_as_percent_of_their_mean_size": 55.6}, "ωB97M-V on a cluster against r²SCAN+rVV10": {"on_each_member's_sign": {"agree": 1, "disagree": 0, "too_close_to_tell": 1}, "on_each_pair's_order": {"agree": 1, "disagree": 0}, "mean_difference": 0.15, "mean_absolute_difference_as_percent_of_the_mean_size": 115.4, "mean_absolute_difference_in_changes_between_members_as_percent_of_their_mean_size": 0.0}}}, {"quantity": "the adsorption energy, in eV", "methods_and_checks": [{"for": ["Cl", "H"], "about": "Plane-wave PAW DFT on slabs in the DFT code, with no zero-point terms. A learned potential proposed the structures, r²SCAN+rVV10 converged them, and any other method is a single point on those. This sort of step missed our check against measurements. Against 3 measured activation energies of hydrides' and HCl's sticking on Si(001) and Ge(001), with zero-point terms added and the lowest of our mechanisms for each, r²SCAN+rVV10 was off by 0.33 eV on average (98% of their mean size), and too low in each. On the same structures the error was 0.26 eV (77%) in HSE06-D3(BJ), 0.21 eV (62%) in rev-vdW-DF2, 0.19 eV (57%) in RPBE. An apparent activation energy of sticking is only a rough measure of the saddle's energy from the gas. RPBE has no dispersion term, so can put a state that dispersion binds, as it does a large adsorbed molecule, far too high. The methods' agreement is therefore also counted without it. A value “on a cluster” is a hybrid's on the slab, corrected to the named method on a cluster that is cut from it, and so isn't independent of that hybrid's."}, {"for": ["none"], "about": "Plane-wave PAW DFT on slabs in the DFT code, with no zero-point terms. A learned potential proposed the structures, r²SCAN+rVV10 converged them, and any other method is a single point on those. This sort of step missed our check against measurements. Against 3 measured activation energies of hydrides' and HCl's sticking on Si(001) and Ge(001), with zero-point terms added and the lowest of our mechanisms for each, r²SCAN+rVV10 was off by 0.33 eV on average (98% of their mean size), and too low in each. On the same structures the error was 0.26 eV (77%) in HSE06-D3(BJ), 0.21 eV (62%) in rev-vdW-DF2, 0.19 eV (57%) in RPBE. An apparent activation energy of sticking is only a rough measure of the saddle's energy from the gas. RPBE has no dispersion term, so can put a state that dispersion binds, as it does a large adsorbed molecule, far too high. The methods' agreement is therefore also counted without it."}], "members": [{"member": "Cl", "r²SCAN+rVV10": -0.94, "HSE06-D3(BJ)": -1.04, "rev-vdW-DF2": -0.82, "RPBE": 0.03, "ωB97M-V on a cluster": -1.0}, {"member": "H", "r²SCAN+rVV10": -0.49, "HSE06-D3(BJ)": -0.6, "rev-vdW-DF2": -0.44, "RPBE": 0.17, "ωB97M-V on a cluster": -0.57}, {"member": "none", "r²SCAN+rVV10": -0.5, "HSE06-D3(BJ)": -0.64, "rev-vdW-DF2": -0.38, "RPBE": 0.27}], "agreement": {"margin": 0.03, "all methods but RPBE and ωB97M-V on a cluster": {"on_each_member's_sign": {"agree": 3, "disagree": 0}, "on_each_pair's_order": {"agree": 2, "disagree": 1}}, "all methods": {"on_each_member's_sign": {"agree": 0, "disagree": 2, "too_close_to_tell": 1}, "on_each_pair's_order": {"agree": 2, "disagree": 1}}, "HSE06-D3(BJ) against r²SCAN+rVV10": {"on_each_member's_sign": {"agree": 3, "disagree": 0}, "on_each_pair's_order": {"agree": 2, "disagree": 0, "too_close_to_tell": 1}, "mean_difference": -0.117, "mean_absolute_difference_as_percent_of_the_mean_size": 18.1, "mean_absolute_difference_in_changes_between_members_as_percent_of_their_mean_size": 8.9}, "rev-vdW-DF2 against r²SCAN+rVV10": {"on_each_member's_sign": {"agree": 3, "disagree": 0}, "on_each_pair's_order": {"agree": 2, "disagree": 0, "too_close_to_tell": 1}, "mean_difference": 0.0967, "mean_absolute_difference_as_percent_of_the_mean_size": 15.0, "mean_absolute_difference_in_changes_between_members_as_percent_of_their_mean_size": 15.6}, "RPBE against r²SCAN+rVV10": {"on_each_member's_sign": {"agree": 0, "disagree": 2, "too_close_to_tell": 1}, "on_each_pair's_order": {"agree": 2, "disagree": 0, "too_close_to_tell": 1}, "mean_difference": 0.8, "mean_absolute_difference_as_percent_of_the_mean_size": 124.4, "mean_absolute_difference_in_changes_between_members_as_percent_of_their_mean_size": 68.9}, "ωB97M-V on a cluster against r²SCAN+rVV10": {"on_each_member's_sign": {"agree": 2, "disagree": 0}, "on_each_pair's_order": {"agree": 1, "disagree": 0}, "mean_difference": -0.07, "mean_absolute_difference_as_percent_of_the_mean_size": 9.8, "mean_absolute_difference_in_changes_between_members_as_percent_of_their_mean_size": 4.4}}}, {"quantity": "the reaction energy, in eV", "methods_and_checks": [{"for": ["Cl", "H"], "about": "Plane-wave PAW DFT on slabs in the DFT code, with no zero-point terms. A learned potential proposed the structures, r²SCAN+rVV10 converged them, and any other method is a single point on those. This sort of step missed our check against measurements. Against 3 measured activation energies of hydrides' and HCl's sticking on Si(001) and Ge(001), with zero-point terms added and the lowest of our mechanisms for each, r²SCAN+rVV10 was off by 0.33 eV on average (98% of their mean size), and too low in each. On the same structures the error was 0.26 eV (77%) in HSE06-D3(BJ), 0.21 eV (62%) in rev-vdW-DF2, 0.19 eV (57%) in RPBE. An apparent activation energy of sticking is only a rough measure of the saddle's energy from the gas. RPBE has no dispersion term, so can put a state that dispersion binds, as it does a large adsorbed molecule, far too high. The methods' agreement is therefore also counted without it. A value “on a cluster” is a hybrid's on the slab, corrected to the named method on a cluster that is cut from it, and so isn't independent of that hybrid's."}, {"for": ["none"], "about": "Plane-wave PAW DFT on slabs in the DFT code, with no zero-point terms. A learned potential proposed the structures, r²SCAN+rVV10 converged them, and any other method is a single point on those. This sort of step missed our check against measurements. Against 3 measured activation energies of hydrides' and HCl's sticking on Si(001) and Ge(001), with zero-point terms added and the lowest of our mechanisms for each, r²SCAN+rVV10 was off by 0.33 eV on average (98% of their mean size), and too low in each. On the same structures the error was 0.26 eV (77%) in HSE06-D3(BJ), 0.21 eV (62%) in rev-vdW-DF2, 0.19 eV (57%) in RPBE. An apparent activation energy of sticking is only a rough measure of the saddle's energy from the gas. RPBE has no dispersion term, so can put a state that dispersion binds, as it does a large adsorbed molecule, far too high. The methods' agreement is therefore also counted without it."}], "members": [{"member": "Cl", "r²SCAN+rVV10": -1.84, "HSE06-D3(BJ)": -1.92, "rev-vdW-DF2": -1.4, "RPBE": -0.83, "ωB97M-V on a cluster": -1.88}, {"member": "H", "r²SCAN+rVV10": -1.74, "HSE06-D3(BJ)": -1.85, "rev-vdW-DF2": -1.35, "RPBE": -0.93, "ωB97M-V on a cluster": -1.82}, {"member": "none", "r²SCAN+rVV10": -1.61, "HSE06-D3(BJ)": -1.69, "rev-vdW-DF2": -1.23, "RPBE": -0.79}], "agreement": {"margin": 0.03, "all methods but RPBE and ωB97M-V on a cluster": {"on_each_member's_sign": {"agree": 3, "disagree": 0}, "on_each_pair's_order": {"agree": 3, "disagree": 0}}, "all methods": {"on_each_member's_sign": {"agree": 3, "disagree": 0}, "on_each_pair's_order": {"agree": 2, "disagree": 1}}, "HSE06-D3(BJ) against r²SCAN+rVV10": {"on_each_member's_sign": {"agree": 3, "disagree": 0}, "on_each_pair's_order": {"agree": 3, "disagree": 0}, "mean_difference": -0.09, "mean_absolute_difference_as_percent_of_the_mean_size": 5.2, "mean_absolute_difference_in_changes_between_members_as_percent_of_their_mean_size": 13.0}, "rev-vdW-DF2 against r²SCAN+rVV10": {"on_each_member's_sign": {"agree": 3, "disagree": 0}, "on_each_pair's_order": {"agree": 3, "disagree": 0}, "mean_difference": 0.403, "mean_absolute_difference_as_percent_of_the_mean_size": 23.3, "mean_absolute_difference_in_changes_between_members_as_percent_of_their_mean_size": 26.1}, "RPBE against r²SCAN+rVV10": {"on_each_member's_sign": {"agree": 3, "disagree": 0}, "on_each_pair's_order": {"agree": 2, "disagree": 1}, "mean_difference": 0.88, "mean_absolute_difference_as_percent_of_the_mean_size": 50.9, "mean_absolute_difference_in_changes_between_members_as_percent_of_their_mean_size": 87.0}, "ωB97M-V on a cluster against r²SCAN+rVV10": {"on_each_member's_sign": {"agree": 2, "disagree": 0}, "on_each_pair's_order": {"agree": 1, "disagree": 0}, "mean_difference": -0.06, "mean_absolute_difference_as_percent_of_the_mean_size": 3.4, "mean_absolute_difference_in_changes_between_members_as_percent_of_their_mean_size": 40.0}}}]}